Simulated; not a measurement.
{"formula": "Na2NiCrF7", "space_group": "Imma", "property": "electric field gradients and quadrupole couplings", "method": {"name": "r²SCAN+U (U = 2.4 eV on Ni and 1 eV on Cr)", "program": "our DFT code", "known_error": "In our tests on 74 crystals, none a known magnet or with a U, 83 quadrupole couplings lay typically 10% from the measured ones, but small ones can be far off, and in four salts with nearly degenerate d orbitals Fe's Mössbauer splittings were mostly 1.6 to 3 times too large."}, "notes": ["The gradients are for atoms at rest. Vzz is the tensor's principal value of largest size. A coupling is the size of eQVzz/h, for the isotope's tabulated quadrupole moment Q (Stone, IAEA, INDC(NDS)-0833, 2021). A site's number counts its element's sites in the structure's order.", "The gradient at Ni is less sure than the known error says. In our repeats of gradients over 0.3 × 10²¹ V/m² that passed our other checks, our DFT code's and VASP's sizes differed by over a quarter at 17 of 48 sites of Ni and 12 of 44 of Ir, against 4% of all others.", "The gradients are those of the magnetic state, whose order, uneven filling of the orbitals or slight distortion can give a site a gradient or an asymmetry that the structure's symmetry forbids. Where it makes a site's atoms differ, the largest is given. An NQR line leaves out the hyperfine field of that order, which would split it.", "The remaining notes are on the crystal's structure and ground state.", "In our tests on five chlorides and bromides, the gap in r²SCAN with a U was up to 1.5 eV too narrow. We have tested no fluoride, whose gap may be several eV too narrow.", "r²SCAN+U can choose the wrong magnetic order, or give one to a crystal that really has none."], "caution": "The crystal's structure or ground state is in some doubt; see the notes after the results.", "structure": {"cell": {"a": 7.161, "b": 10.209, "c": 7.404}, "sites": [["Na", "4a", 0, 0, 0], ["Na", "4c", 0.25, 0.25, 0.25], ["Ni", "4d", 0.25, 0.25, 0.75], ["Cr", "4b", 0, 0, 0.5], ["F", "4e", 0, 0.25, 0.8576], ["F", "8h", 0, 0.0899, 0.2708], ["F", "16j", 0.1989, 0.1156, 0.5615]], "relaxed_in": "r²SCAN+U (U = 2.4 eV on Ni and 1 eV on Cr)", "starting_structure": "a measured one from the Crystallography Open Database"}, "values": {"sites": {"Na1": {"Vzz_1e21_V_per_m2": -1.49, "asymmetry": 0.46, "Vzz_axis": "towards a neighbouring F", "isotope": "23Na", "quadrupole_coupling_size_MHz": 3.74, "highest_NQR_line_MHz": 1.94}, "Na2": {"Vzz_1e21_V_per_m2": 0.91, "asymmetry": 0.07, "Vzz_axis": "at 82° to its shortest bond (to F)", "isotope": "23Na", "quadrupole_coupling_size_MHz": 2.29, "highest_NQR_line_MHz": 1.15}, "Ni": {"Vzz_1e21_V_per_m2": -2.7, "asymmetry": 0.03, "isotope": "61Ni", "quadrupole_coupling_size_MHz": 10.6, "highest_NQR_line_MHz": 5.29}, "Cr": {"Vzz_1e21_V_per_m2": 1.55, "asymmetry": 0.33, "isotope": "53Cr", "quadrupole_coupling_size_MHz": 5.62, "highest_NQR_line_MHz": 2.86}, "F1": {"Vzz_1e21_V_per_m2": 6.98, "asymmetry": 0.55}, "F2": {"Vzz_1e21_V_per_m2": 7.9, "asymmetry": 0.04}, "F3": {"Vzz_1e21_V_per_m2": 8.61, "asymmetry": 0.51}}}, "ground_state": {"method": "r²SCAN+U", "program": "our DFT code", "energy_above_hull_meV_per_atom": 2, "magnetic_order": "ferrimagnetic", "kind_of_order_is_decided_in_this_method": false}, "notes_on_the_results": {"notes": ["The remaining notes are on the crystal's structure and ground state.", "The magnetic order is undecided, since the lowest states are too close to rank with confidence."]}, "run_times": {"this_property": ["Our DFT code, r²SCAN+U single point with electric field gradients (22 atoms, 192 k-points, spin-polarised): 31 s on 16 vCPUs (AMD EPYC)."]}}